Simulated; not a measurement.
{"formula": "Zn(NO3)2", "space_group": "Pa-3", "property": "band gap", "method": {"name": "HSE06, without phonons or spin–orbit coupling, but for the values that name the coupling", "program": "dft"}, "notes": ["The nitrate ion also absorbs light near 4.1 eV, by an excitation within the ion, which a band gap leaves out (in water at 303 nm: Holliman et al., 2017, Sci. Rep. 7, 11105).", "HSE06's band edges were sought on its k-mesh, at points where the ground state's bands lie at or near their edges, and where its own levels pointed to a narrower gap. So a place that symmetry doesn't fix is usually taken from those bands, and is only rough.", "Coordinates of k are in the reciprocal axes of the conventional cell."], "caution": "The crystal's structure or ground state is in some doubt; see the notes after the results.", "structure": {"cell": {"a": 7.483}, "sites": [["Zn", "4a", 0, 0, 0], ["N", "8c", 0.3232, 0.3232, 0.3232], ["O", "24d", 0.0561, 0.7081, 0.3173]], "relaxed_in": "r²SCAN", "starting_structure": "a calculated one from the Materials Project"}, "values": {"band_gap_eV": 5.52, "gap_type": "indirect", "valence_top_at": "Γ", "conduction_bottom_at": "near k = (0.22, 0.22, 0.22)", "least_direct_gap_eV": 5.57, "least_direct_gap_at": "near k = (0.12, 0.12, 0.12)", "band_gap_with_spin_orbit_eV": 5.52}, "ground_state": {"method": "r²SCAN", "program": "dft", "energy_above_hull_meV_per_atom": 6, "band_gap_eV": 3.98, "magnetic_order": "none"}, "notes_on_the_results": {"notes": ["Spin–orbit coupling doesn't change the gap in r²SCAN on this structure, and so is taken not to change HSE06's.", "The remaining notes are on the crystal's structure and ground state.", "The crystal lies 6 meV per atom above another structure of this formula, one built by analogy with a form of CoN₂O₆, in space group R-3."], "on_the_method": {"known_error": "In our tests on crystals other than halides to which it gave 4 to 6 eV, HSE06 missed 14 measured band gaps by 0.4 eV on average, nearly always too narrow, and 28 edges of absorption by as much, either way."}}, "run_times": {"this_property": ["HSE06 single point with band energies (36 atoms, 3×3×3 k-mesh, bands at 5 k-points): 51 s on 16 vCPUs (AMD EPYC).", "r²SCAN+SOC single point with band energies (36 atoms, 3×3×3 k-mesh, with a search for the band edges over many further k-points): 15 s on 16 vCPUs (AMD EPYC).", "Together these used 18 vCPU-minutes.", "Of these, the runs added for a study of the band edges with spin–orbit coupling (methods run: r²SCAN+SOC) used 4.0 vCPU-minutes.", "A calculation may also rest on runs that weren't added for it."]}}